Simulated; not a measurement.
{"material": "Pbcn Mo₂C(101) on P4₁2₁2 Ti₅Si₄(100)", "family": "joints between two conductors", "design": {"substrate": "Ti5Si4", "film": "Mo2C", "fit": 1}, "method": "One abrupt interface between two stoichiometric slabs in vacuum, at 0 K, with the film strained to the substrate. Indices are on the axes of each space group's standard setting. Each crystal was relaxed beforehand in r²SCAN+rVV10 in VASP. The learned potential PET-MAD ranked its faces and endings, and with D3 chose the arrangement, and but for magnetic metals and some other magnets set the film's thinning and inner displacements and each slab's far face, which DFT holds as they are. r²SCAN+rVV10 in our DFT code (PAW, 480 eV, dipole correction) relaxed up to 6 Å on each side of the interface, and the same atoms of each slab alone, for up to three pairs of endings. The values are those of the pair with the highest work of separation less the cost of its two cuts, which is the potential's less what the bare slabs gain in DFT.", "check_against_measurements": {"summary": "The works were compared with published values for 30 pairs. The 6 pairs of solid elements, whose values rest on estimated surface energies, were 0.27 J/m² off (root mean square), but the 24 of a metal on a carbide, nitride or boride, mostly measured as liquid drops and then raised by 28% (the median by which the solid metals' calculated surface energies exceed their liquids' measured surface tensions), were 1.3 J/m² too high on average, and their differences hardly beat predicting none (1.15 against 1.26 J/m²). The work functions of 41 faces, nearly all of elements, were 0.31 eV off, and 0.11 eV too low on average. Works between other compounds, and the distance, are unchecked. About a fifth of the library was added after this comparison: most of its magnets, ordered alloys and semimetals, every crystal of over 24 atoms, and those with Pr, Nd or a noble gas.", "properties": {"work of separation": {"bar": "missed, with an error in a change of 1.18 J/m², against a bar of 0.45 and 1.44 for predicting no change", "least_change_taken_as_resolved": "1.45 J/m²"}, "contact potential": {"bar": "missed, with an error in a change of 0.41 eV, against a bar of 0.30 and 0.82 for predicting no change", "least_change_taken_as_resolved": "0.45 eV"}}}, "warnings": ["Only those faces of Ti₅Si₄ that have small cells were tried, so it may have one of lower energy.", "Nothing tests how far the two crystals would react in time, or whether this interface could be grown. Other faces, endings or oxygen contents can give very different values."], "caution": "Some of these results are doubtful; see the notes after them.", "substrate": {"formula": "Ti5Si4", "space_group": "P4_12_12", "lattice_lengths_A": [6.679, 6.679, 12.144], "face": "(100)", "cells_in_the_ending": 1, "outer_planes_before_relaxing": "Si, Ti₂ at 0.3 Å, Ti₃Si at 1.3 Å, Si₂ at 1.7 Å (the cut goes through a plane of Ti₄Si, and leaves it partly filled, with Ti₂)", "on_the_relaxed_bare_face": "each element's outermost atom lies at a depth of 0.0 Å for Si and 0.4 Å for Ti", "bare_work_function_eV": 4.27}, "film": {"formula": "Mo2C", "space_group": "Pbcn", "lattice_lengths_A": [4.721, 6.046, 5.207], "face": "(101)", "cells_in_the_ending": 1, "outer_planes_before_relaxing": "Mo, Mo₂C₂ at 1.3 Å, Mo₂ at 1.7 Å, Mo₂C₂ at 3.1 Å (the cut goes through a plane of Mo₂C₂, and leaves it partly filled, with Mo)", "on_the_relaxed_bare_face": "each element's outermost atom lies at a depth of 0.0 Å for Mo and 0.6 Å for C", "note": "The lattice lengths are the unstrained crystal's, and the bare levels the strained film's.", "bare_work_function_eV": 4.02}, "fit": "2 cells of Mo₂C(101) on 1 of Ti₅Si₄(100), with [10-1] along [010], in 81.1 Å² and 156 atoms; the film is strained by +0.4% and −5.0% in the plane and +1.9% along its normal", "values": {"work_of_separation_J_per_m2": 4.51, "shortest_distance_across_A": 2.08, "contact_potential_eV": -0.25}, "standard_errors": {"work_of_separation_J_per_m2": 0.04, "contact_potential_eV": 0.38, "shortest_distance_across_A": 0.04}, "definitions": {"work_of_separation_J_per_m2": "The energy to part the interface into two relaxed slabs, with the film still strained.", "shortest_distance_across_A": "The shortest distance between an atom of the substrate and one of the film.", "contact_potential_eV": "The film's work function less the substrate's, on the bare faces that join.", "standard_errors": "Rough allowances for tied endings, a field in a slab, charge in r²SCAN's bands or a semimetal's gap on the k-mesh. They aren't statistical, and leave out the method's own error."}, "search": ["the learned potential PET-MAD, with D3's dispersion, relaxed 108 placings of 9 pairs of endings, and has a work of separation of 4.71 J/m² for this one", "Ti₅Si₄ ends, before relaxing and in one cell of its face, in Si, Ti₂ at 0.3 Å, Ti₃Si at 1.3 Å, Si₂ at 1.7 Å (the cut goes through a plane of Ti₄Si, and leaves it partly filled, with Ti₂)", "Mo₂C ends, before relaxing and in one cell of its face, in Mo, Mo₂C₂ at 1.3 Å, Mo₂ at 1.7 Å, Mo₂C₂ at 3.1 Å (the cut goes through a plane of Mo₂C₂, and leaves it partly filled, with Mo)"], "other_endings": ["in the same DFT with Ti₅Si₄ ending in Ti₂Si, Ti₂Si at 0.4 Å, Ti₃Si at 1.3 Å, Si₂ at 1.7 Å and Mo₂C ending in Mo₂C₂, Mo₂ at 0.6 Å, Mo₂C₂ at 1.9 Å, Mo₂ at 2.3 Å, which ranks 0.08 J/m² behind: contact potential +0.50 eV and work of separation 4.44 J/m², with a bare work function of 3.88 eV for Ti₅Si₄, a bare work function of 4.38 eV for Mo₂C and C–Ti nearest across (its joined cell's furthest atom, of C, moved 1.73 Å; less sure, for a rearranged joined cell)", "in the same DFT with Ti₅Si₄ ending in Ti₃Si, Si₂ at 0.4 Å, TiSi₂ at 1.1 Å, Ti₂Si at 1.4 Å and Mo₂C ending in MoC₂, Mo₂ at 0.5 Å, Mo₂C₂ at 1.9 Å, Mo₂ at 2.3 Å (the cut goes through a plane of Mo₂C₂, and leaves it partly filled, with MoC₂), which ranks 0.39 J/m² behind: contact potential +0.66 eV and work of separation 4.30 J/m², with a bare work function of 3.79 eV for Ti₅Si₄, a bare work function of 4.45 eV for Mo₂C and C–Si nearest across (its joined cell's furthest atom, of Ti, moved 1.18 Å)", "another pair of endings ties with the first, in this ranking or in the potential's alone, so its values could have come first"], "bonding": "shortest distance across 2.08 Å (C–Ti, the film's atom first); contacts within 1.17 times their covalent radii and 0.7 Å of both atoms' shortest: C–Ti 4.9 per nm² at 2.08–2.30 Å, Mo–Si 22.2 per nm² at 2.45–2.92 Å, Mo–Ti 16.0 per nm² at 2.50–3.06 Å", "structure": {"cell_A": [[6.679, 0.0, 0.0], [0.0, 12.144, 0.0], [0.0, 0.0, 40.32]], "symbols": "Si Ti Ti Si Ti Ti Ti Si Si Si Si Ti Ti Ti Si Si Ti Ti Ti Ti Si Si Ti Ti Ti Si Si Si Si Ti Ti Ti Si Si Ti Ti Ti Ti Si Si Ti Ti Ti Si Si Si Si Ti Ti Ti Si Si Ti Ti Ti Ti Si Si Ti Ti Ti Si Si Si Si Ti Ti Ti Si Ti Ti Si Mo C C Mo Mo Mo Mo C C Mo Mo Mo Mo C C Mo Mo Mo Mo C C Mo Mo Mo Mo C C Mo Mo Mo Mo C C Mo Mo Mo Mo C C Mo Mo Mo Mo C C Mo Mo Mo Mo C C Mo Mo Mo Mo C C Mo Mo Mo Mo C C Mo Mo Mo Mo C C Mo Mo Mo Mo C C Mo Mo Mo Mo C C Mo Mo Mo", "substrate_atoms": 72, "positions_from_the_learned_potential_A": [[2.27, 8.3, 7.32], [4.4, 9.55, 7.95], [0.98, 10.47, 7.64], [1.23, 0.86, 8.49], [0.14, 7.58, 8.51], [3.13, 6.46, 8.9], [5.53, 12.14, 8.74], [3.01, 11.46, 8.87], [0.7, 5.13, 9.05], [4.5, 3.96, 9.54], [6.4, 9.87, 9.64], [2.21, 9.11, 9.84], [0.06, 2.58, 10.07], [3.34, 1.68, 9.85], [4.77, 8.1, 10.02], [1.28, 6.83, 10.66], [4.33, 10.58, 10.89], [1.02, 11.73, 10.94], [5.62, 5.69, 11.05], [2.38, 4.5, 10.89], [5.3, 0.77, 11.21], [1.99, 2.09, 11.87], [3.3, 7.62, 11.94], [0.04, 8.73, 12.01], [4.51, 3.04, 12.09], [0.34, 3.8, 12.31], [2.41, 10.05, 12.33], [5.72, 11.21, 12.9], [3.63, 5.3, 12.94], [1.14, 6.07, 13.13], [3.36, 0.39, 13.24], [6.65, 1.48, 13.28], [5.3, 7.01, 13.33], [2.01, 8.34, 13.97], [5.68, 4.59, 14.25], [2.31, 3.43, 14.26], [4.37, 9.5, 14.29], [1.0, 10.66, 14.3], [4.67, 2.27, 14.58], [1.37, 0.94, 15.23], [0.05, 7.52, 15.34], [3.29, 6.48, 15.31], [5.55, 12.14, 15.38], [3.07, 11.33, 15.63], [0.95, 5.12, 15.69], [4.11, 4.03, 16.2], [6.38, 9.86, 16.22], [2.2, 9.08, 16.55], [6.56, 2.7, 16.44], [3.4, 1.52, 16.54], [4.65, 8.16, 16.72], [1.47, 6.73, 17.5], [4.47, 10.63, 17.65], [1.11, 11.72, 17.45], [5.6, 5.71, 17.49], [1.98, 4.13, 17.76], [5.49, 0.82, 17.78], [2.17, 1.64, 18.6], [3.35, 7.94, 18.94], [6.6, 8.56, 18.39], [4.47, 3.08, 18.53], [6.59, 4.31, 19.52], [2.54, 10.36, 19.2], [6.26, 11.01, 19.54], [3.45, 5.32, 19.39], [1.07, 9.06, 20.81], [4.12, 0.49, 19.97], [6.65, 1.82, 19.75], [5.13, 9.05, 20.62], [5.44, 6.54, 20.23], [2.09, 3.23, 20.53], [4.75, 2.96, 21.0], [1.86, 7.69, 32.91], [0.59, 6.16, 33.0], [3.83, 7.68, 32.78], [5.8, 7.58, 32.42], [5.99, 4.76, 32.32], [3.83, 6.03, 31.35], [3.74, 3.06, 31.26], [2.4, 4.58, 31.15], [5.75, 3.07, 31.07], [1.08, 3.0, 30.82], [1.02, 6.07, 30.83], [5.61, 4.56, 29.56], [5.57, 7.63, 29.57], [4.21, 6.07, 29.31], [0.89, 7.59, 29.3], [2.9, 7.68, 28.99], [2.8, 4.59, 28.99], [0.77, 6.1, 27.81], [0.69, 3.03, 27.81], [6.04, 4.61, 27.52], [2.69, 3.07, 27.51], [4.7, 3.04, 27.21], [4.62, 6.1, 27.23], [2.58, 4.59, 26.05], [2.51, 7.65, 26.02], [1.16, 6.08, 25.73], [4.52, 7.61, 25.75], [6.52, 7.67, 25.47], [6.44, 4.57, 25.44], [4.43, 6.11, 24.27], [4.32, 3.04, 24.3], [3.0, 4.6, 24.01], [6.28, 3.1, 23.89], [1.61, 3.07, 23.64], [1.59, 6.09, 23.67], [6.34, 4.54, 22.22], [6.19, 7.65, 22.63], [4.95, 6.07, 22.22], [1.46, 7.48, 22.1], [3.45, 7.62, 21.97], [3.43, 4.78, 21.97], [1.35, 6.25, 20.24], [1.86, 1.62, 32.91], [0.59, 0.09, 33.0], [3.83, 1.6, 32.78], [5.8, 1.51, 32.42], [5.99, 10.84, 32.32], [3.83, 12.11, 31.35], [3.74, 9.13, 31.26], [2.4, 10.65, 31.15], [5.75, 9.14, 31.07], [1.08, 9.07, 30.82], [1.02, 12.14, 30.83], [5.61, 10.63, 29.56], [5.57, 1.56, 29.57], [4.21, 0.0, 29.31], [0.89, 1.52, 29.3], [2.9, 1.61, 28.99], [2.8, 10.66, 28.99], [0.77, 0.03, 27.81], [0.69, 9.1, 27.81], [6.04, 10.69, 27.52], [2.69, 9.15, 27.51], [4.7, 9.11, 27.21], [4.62, 0.03, 27.23], [2.57, 10.65, 26.02], [2.5, 1.58, 26.03], [1.17, 0.02, 25.74], [4.51, 1.51, 25.75], [6.51, 1.59, 25.43], [6.44, 10.66, 25.47], [4.41, 12.1, 24.27], [4.34, 9.11, 24.26], [2.95, 10.65, 23.93], [6.36, 9.23, 23.98], [1.68, 9.05, 23.65], [1.51, 0.02, 23.65], [6.19, 10.67, 22.4], [6.06, 1.47, 22.54], [4.71, 12.08, 22.11], [1.32, 1.68, 21.98], [3.32, 1.47, 22.34], [3.34, 10.57, 21.86], [1.5, 12.14, 20.72]], "relaxed_positions_A": [[2.27, 8.3, 7.32], [4.4, 9.55, 7.95], [0.98, 10.47, 7.64], [1.23, 0.86, 8.49], [0.14, 7.58, 8.51], [3.13, 6.46, 8.9], [5.53, 12.14, 8.74], [3.01, 11.46, 8.87], [0.7, 5.13, 9.05], [4.5, 3.96, 9.54], [6.4, 9.87, 9.64], [2.21, 9.11, 9.84], [0.06, 2.58, 10.07], [3.34, 1.68, 9.85], [4.77, 8.1, 10.02], [1.28, 6.83, 10.66], [4.33, 10.58, 10.89], [1.02, 11.73, 10.94], [5.62, 5.69, 11.05], [2.38, 4.5, 10.89], [5.3, 0.77, 11.21], [1.99, 2.09, 11.87], [3.3, 7.62, 11.94], [0.04, 8.73, 12.01], [4.51, 3.04, 12.09], [0.34, 3.8, 12.31], [2.41, 10.05, 12.33], [5.72, 11.21, 12.9], [3.63, 5.3, 12.94], [1.14, 6.07, 13.13], [3.36, 0.39, 13.24], [6.65, 1.48, 13.28], [5.3, 7.01, 13.33], [2.01, 8.34, 13.97], [5.68, 4.59, 14.25], [2.31, 3.43, 14.26], [4.37, 9.5, 14.29], [1.0, 10.66, 14.3], [4.67, 2.27, 14.58], [1.37, 0.94, 15.23], [0.05, 7.52, 15.35], [3.3, 6.47, 15.3], [5.54, 12.13, 15.38], [3.06, 11.34, 15.63], [0.96, 5.13, 15.68], [4.12, 4.03, 16.2], [6.37, 9.85, 16.24], [2.2, 9.09, 16.56], [6.55, 2.72, 16.43], [3.4, 1.54, 16.55], [4.66, 8.15, 16.76], [1.47, 6.72, 17.49], [4.46, 10.63, 17.69], [1.11, 11.73, 17.44], [5.65, 5.69, 17.48], [1.98, 4.11, 17.76], [5.47, 0.82, 17.78], [2.2, 1.62, 18.64], [3.34, 7.91, 18.99], [6.66, 8.57, 18.44], [4.46, 3.1, 18.54], [6.61, 4.29, 19.51], [2.43, 10.3, 19.15], [6.29, 11.0, 19.59], [3.4, 5.3, 19.43], [1.08, 9.1, 20.9], [4.14, 0.5, 20.01], [6.66, 1.81, 19.71], [5.15, 9.05, 20.64], [5.41, 6.5, 20.24], [2.07, 3.19, 20.61], [4.81, 2.94, 21.0], [1.88, 7.67, 32.97], [0.62, 6.14, 33.06], [3.85, 7.65, 32.83], [5.82, 7.56, 32.47], [6.01, 4.74, 32.38], [3.85, 6.01, 31.4], [3.77, 3.03, 31.31], [2.43, 4.56, 31.21], [5.77, 3.05, 31.12], [1.11, 2.98, 30.87], [1.05, 6.05, 30.89], [5.63, 4.53, 29.61], [5.59, 7.6, 29.62], [4.23, 6.05, 29.36], [0.92, 7.57, 29.36], [2.92, 7.66, 29.04], [2.82, 4.57, 29.04], [0.79, 6.08, 27.86], [0.71, 3.01, 27.87], [6.06, 4.59, 27.57], [2.71, 3.05, 27.57], [4.72, 3.02, 27.27], [4.64, 6.08, 27.28], [2.61, 4.58, 26.1], [2.53, 7.63, 26.08], [1.19, 6.05, 25.77], [4.55, 7.59, 25.8], [6.56, 7.66, 25.52], [6.46, 4.55, 25.49], [4.48, 6.07, 24.32], [4.36, 3.02, 24.35], [3.04, 4.59, 24.05], [6.31, 3.08, 23.92], [1.64, 3.05, 23.71], [1.6, 6.06, 23.69], [6.4, 4.54, 22.29], [6.22, 7.6, 22.67], [4.94, 6.04, 22.26], [1.5, 7.5, 22.17], [3.48, 7.63, 22.04], [3.46, 4.73, 22.0], [1.32, 6.26, 20.35], [1.88, 1.6, 32.97], [0.62, 0.06, 33.06], [3.85, 1.58, 32.83], [5.82, 1.49, 32.47], [6.01, 10.81, 32.38], [3.85, 12.08, 31.4], [3.77, 9.1, 31.31], [2.43, 10.63, 31.21], [5.77, 9.12, 31.12], [1.11, 9.05, 30.87], [1.05, 12.12, 30.89], [5.63, 10.6, 29.61], [5.59, 1.53, 29.62], [4.23, -0.02, 29.36], [0.92, 1.5, 29.36], [2.92, 1.59, 29.04], [2.82, 10.64, 29.04], [0.79, 0.01, 27.86], [0.71, 9.08, 27.87], [6.06, 10.66, 27.57], [2.71, 9.12, 27.57], [4.72, 9.09, 27.27], [4.64, 0.01, 27.28], [2.6, 10.64, 26.06], [2.53, 1.57, 26.08], [1.2, -0.01, 25.78], [4.54, 1.49, 25.78], [6.55, 1.59, 25.49], [6.47, 10.65, 25.51], [4.46, 12.08, 24.3], [4.35, 9.06, 24.3], [3.0, 10.64, 23.96], [6.36, 9.18, 24.02], [1.7, 9.04, 23.74], [1.53, -0.01, 23.68], [6.22, 10.62, 22.49], [6.11, 1.47, 22.55], [4.76, 12.06, 22.14], [1.39, 1.63, 22.08], [3.38, 1.47, 22.4], [3.38, 10.57, 21.89], [1.52, 12.17, 20.73]], "largest_force_eV_per_A": 0.065}, "notes_on_the_results": {"warnings": ["The joined cell has rearranged, moving an atom of Ti in Ti₅Si₄ by 3.2 Å, and another search could end elsewhere."]}, "run_times": ["structure search with the learned potential PET-MAD and D3 (156 atoms): 1,083 s on 16 vCPUs (AMD EPYC).", "r²SCAN+rVV10 relaxation of a slab in our DFT code, 9 runs (72 to 156 atoms): 86 to 617 s each on 16 vCPUs (AMD EPYC, Intel Xeon).", "r²SCAN+rVV10 single point of a slab in our DFT code, 3 runs (156 atoms): 232 to 496 s each on 60 vCPUs (Intel Xeon).", "r²SCAN+rVV10 single point of a slab in our DFT code, 6 runs (72 to 84 atoms): 63 to 115 s each on 16 vCPUs (AMD EPYC)."]}